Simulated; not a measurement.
{"formula": "TiNiGa", "space_group": "P-62m", "property": "orbital make-up of the electronic states", "method": {"name": "r²SCAN, with Löwdin's projections of the states", "program": "our DFT code", "known_error": "In our tests on 61 crystals, our DFT code and VASP agreed within 0.05 eV on a centre and 1 point on a share nine times in ten, but another choice of orbitals often changes a share by 10 to 60% of itself, and typically moves a centre by 0.1 eV, or by 0.3 for an early metal's d and 0.7 for a metal's p."}, "notes": ["Our DFT code projects the states on free atoms' orbitals, made orthogonal by Löwdin's method, and our own script averages over energy, so counts and shares are approximate.", "A shell's centre is the mean energy of the middle 80% of its filled states, over all its element's atoms, and its marks are the means around their 10% and 90% points. Its count includes its share of the bonds, so a formally empty shell has one too.", "Energies are from the Fermi level, and states are counted down to −12 eV, or −17 for Ti 3d, Ga 4s and Ga 4p. A shell may have gaps between its marks, so its centre is a mean and needn't be a level. Weight in a distant band can pull a mark far out, and the centre too.", "Densities of states are of both spins, and are converged to about 5%, except beside narrow peaks and in dips. Those at the Fermi level are averaged over about 0.1 eV, so beside a steep edge they take in its tail.", "The rest of the states lies in shells that aren't named, such as most elements' outer s, or in no orbital, as between the atoms. Most metals' empty p shells aren't projected on, so their neighbours' counts and shares take in part of that weight."], "caution": "The crystal's structure or ground state is in some doubt; see the notes after the results.", "values": {"filled_shells": {"Ti 3d": {"electrons_per_atom": 2.9, "centre_eV": -2.17, "lower_mark_eV": -5.0, "upper_mark_eV": -0.5}, "Ni 3d": {"electrons_per_atom": 8.8, "centre_eV": -2.54, "lower_mark_eV": -3.7, "upper_mark_eV": -1.4}, "Ga 4s": {"electrons_per_atom": 1.2, "centre_eV": -7.29, "lower_mark_eV": -9.5, "upper_mark_eV": -3.3}, "Ga 4p": {"electrons_per_atom": 2.6, "centre_eV": -3.38, "lower_mark_eV": -7.0, "upper_mark_eV": -0.9}}, "states_at_the_fermi_level_per_eV_per_atom": 0.44, "mean_states_per_eV_per_atom_in_ranges_from_the_fermi_level": {"−1.5 to 0 eV": 0.69, "−0.3 to 0 eV": 0.4, "0 to 0.3 eV": 0.73, "0 to 1.5 eV": 0.96}, "shares_at_the_fermi_level_percent": {"Ti 3d": 58, "Ni 3d": 28, "Ga 4p": 7, "Ga 4s": 1, "the rest": 6}, "states_at_the_fermi_level_per_eV_per_atom_of_its_element": {"Ti 3d": 0.77, "Ni 3d": 0.37, "Ga 4s": 0.014, "Ga 4p": 0.095}}, "structure": {"cell": {"a": 6.755, "c": 3.102}, "sites": [["Ti", "3f", 0.3927, 0, 0], ["Ni", "1a", 0, 0, 0], ["Ni", "2d", "1/3", "2/3", 0.5], ["Ga", "3g", 0.727, 0, 0.5]], "relaxed_in": "r²SCAN", "starting_structure": "a measured one from the Crystallography Open Database"}, "ground_state": {"method": "r²SCAN", "program": "our DFT code", "energy_above_hull_meV_per_atom": 0, "magnetic_order": "antiferromagnetic", "kind_of_order_is_decided_in_this_method": false}, "notes_on_the_results": {"notes": ["Within 1.5 eV of the Fermi level the density of states, per eV and atom and averaged over about 0.1 eV, is highest (1.46) at +1.00 eV. Within 1.5 eV of the Fermi level it is lowest (0.31) at −0.35 eV.", "The remaining notes are on the crystal's structure and ground state.", "Learned potentials relaxed some other structures of this formula and put them higher, and DFT didn't calculate them, so one may still be lower.", "The magnetic order is undecided, since the lowest states are too close to rank with confidence. DFT often gives a metal weak moments that the real one lacks, so this one's may not be real.", "In its magnetic order, a distortion shifts atoms by up to 0.02 Å, which is averaged out in the structure that is given."]}, "run_times": {"this_property": ["Our DFT code, r²SCAN single point with density of states (18 atoms, 198 k-points, 1,260-point k-mesh for the density of states, spin-polarised): 3.4 min on 16 vCPUs (Intel Xeon)."]}}